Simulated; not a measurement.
{"formula": "Sb2Se3", "space_group": "Pnma", "property": "point defect", "of": {"defect": "Se vacancy", "site": ["Se", "4c", 0.2104, 0.25, 0.306]}, "method": {"name": "r²SCAN+rVV10 supercell at one k-point, searched from several starting structures in PBEsol, corrected for its size, and set against HSE06's band edges, with the energies of the states that are stable or nearly so from a larger supercell of 120 atoms", "program": "VASP 6.6.1, with our DFT code for the band edges and the permittivity, and pydefect 0.10.1 for the correction", "known_error": "Seven anion vacancies' levels were 0.6 eV from measured ones on average; formation energies were 0.5 eV off for Schottky and Frenkel pairs, nearly all in halides, and a like calculation of neutral oxygen vacancies was 0.8 eV off; those tests had no larger supercell."}, "notes": ["An element's sites are numbered in the order in which the structure lists them.", "The remaining notes are on the crystal's structure and ground state.", "Without spin–orbit coupling, a narrow gap in r²SCAN+rVV10 of a compound of Sb, Te, Hg or Tl can be too wide as well as too narrow."], "caution": "Some of these results are doubtful; see the notes after them.", "values": {"host_band_gap_eV": 1.41, "stable_charges": [2, 0], "further_charges_may_be_stable": true, "transition_levels": [{"charges": "+2/0", "above_valence_band_eV": 0.9, "below_conduction_band_eV": 0.5}], "formation_energy_with_fermi_level_at_valence_band_top_eV": {"+2": -0.66, "0": 1.15}, "formation_energy_with_fermi_level_in_mid_gap_eV": 0.75, "growth_for_these_energies": {"favours_the_defect": "most", "chemical_potentials_from_elements_at_0_K_eV": {"Se": -0.48}, "in_equilibrium_with": ["elemental Sb"]}, "opposite_growth": {"chemical_potentials_from_elements_at_0_K_eV": {"Se": -0.01}, "in_equilibrium_with": ["solid SbSe₂ (structure by analogy)"], "adds_to_formation_energy_eV": 0.47}}, "structure": {"cell": {"a": 12.011, "b": 3.989, "c": 11.603}, "sites": [["Sb", "4c", 0.0302, 0.25, 0.1709], ["Sb", "4c", 0.3552, 0.25, 0.9615], ["Se", "4c", 0.0531, 0.25, 0.6287], ["Se", "4c", 0.2104, 0.25, 0.306], ["Se", "4c", 0.3721, 0.25, 0.5542]], "relaxed_in": "r²SCAN+rVV10", "starting_structure": "a measured one from the Crystallography Open Database"}, "ground_state": {"method": "r²SCAN+rVV10", "program": "our DFT code", "energy_above_hull_meV_per_atom": 0, "magnetic_order": "none"}, "notes_on_the_results": {"notes": ["Charges from +2 to 0 were calculated, in a supercell of 60 atoms whose images lie 11.6 Å apart. There, at one mean-value k-point, away from Γ, VASP relaxed 28 defect structures with PBEsol, and then, with r²SCAN+rVV10, the best at each charge that the defect held. A relaxation stops, often at its first step in the second functional, once it is predicted to gain under 4 meV more in the first or 8 meV in the second, and that gain is counted. One that runs out of steps may have up to 50 meV left. The size correction (after Kumagai and Oba) uses a static permittivity of 13 to 111 by axis. Each of three sites of Se had its own search through the charges. The numbers here are for the site Se2, on which the defect costs least in r²SCAN+rVV10, to within 0.1 eV, in mid-gap.", "Aligned by the mean electrostatic potential, HSE06's valence-band top lies 0.17 eV below r²SCAN+rVV10's, and its conduction-band bottom 0.15 eV above r²SCAN+rVV10's, whose gap is 1.08 eV with the supercell's settings. These values leave out spin–orbit coupling, which narrows the ground state's gap by 0.08 eV. Unless it is said below, a deep level stays put while those edges move, so its depth changes by that edge's shift.", "With r²SCAN+rVV10, VASP also relaxed the states that are stable or nearly so in a larger supercell, of 120 atoms whose images lie 16.7 Å apart, and corrected them likewise. That changed their energies by +0.01 eV at +2 and +0.01 eV at 0. The results include those changes, while the structures and any other state's energy are the first cell's. Counting from the valence-band top, the first cell alone gave (+2/0) at 0.90 eV.", "The level (+2/0) takes more than one electron at once (negative U), and there the charge +1 lies 0.50 eV higher by a hydrogen-like estimate.", "At a charge of +2, its 3 nearest Sb (at first 2.67 to 2.80 Å away) move by 0.2 to 0.6 Å outwards. At a charge of 0, its 3 nearest Sb (at first 2.67 to 2.80 Å away) move by up to 0.3 Å outwards and 0.6 Å inwards.", "No run was made at a negative charge, since the search stops where PBEsol shows no level of the defect's own for more electrons, so such a state isn't ruled out.", "The levels on the other sites are only for information, and are from r²SCAN+rVV10's energies in the first supercell, counted from HSE06's valence-band top. On Se3 it costs 0.15 eV more in mid-gap, and has (+2/−2) at 0.91 eV. On Se1 it costs 0.39 eV more in mid-gap, and has (+2/0) at 0.64 eV. Another site is within 0.1 eV of the cheapest somewhere in the gap, and its donor and acceptor levels may differ from the reported site's by over 0.25 eV, so the real crystal may have both sites' levels.", "With the Fermi level at the conduction-band bottom, Sb on Se's site and a distant vacancy of Sb together cost 2.1 eV less, so there this vacancy may turn into such a pair. A separate search, for the crystal's doping limits, found this defect lower in the first supercell, with a formation energy at the valence-band top of 2.25 eV at a charge of −1 and 3.11 eV at −2, though perhaps on another site. So a stable charge or a level may be missing or wrong here.", "With the Fermi level less than 0.33 eV above the valence-band top its energy is below zero, so it would form until it had pushed the Fermi level back."]}, "run_times": {"this_property": ["Our DFT code, r²SCAN single point (20 atoms, 20 k-points): 16 s on 4 vCPUs (AMD EPYC).", "Our DFT code, r²SCAN single point (20 atoms, 84 k-points): 13 s on 16 vCPUs (AMD EPYC).", "Our DFT code, r²SCAN single point with band energies, 3 runs (20 atoms, 20 k-points): from 10 s (bands at 41 k-points) to 18 s (bands at 59 k-points) on 16 vCPUs (AMD EPYC), summing to 44 s.", "Our DFT code, r²SCAN single point with band energies (20 atoms, 32 k-points, bands at 4 k-points): 24 s on 4 vCPUs (AMD EPYC).", "Our DFT code, HSE06 single point with band energies (20 atoms, 32 k-points, bands at 4 k-points): 4.3 min on 32 vCPUs (AMD EPYC).", "Our DFT code, r²SCAN DFPT Γ-point phonons, permittivity and Born charges with their ground state (20 atoms, 40 k-points, 240-point k-mesh for the density and further k-points of its own for the field's response): 8.1 min on 16 vCPUs (AMD EPYC).", "Our DFT code, r²SCAN DFPT Γ-point phonons with their ground state (20 atoms, 162 k-points): 3.9 min on 16 vCPUs (AMD EPYC).", "pydefect, finite-size charge corrections, 29 runs: 2 to 5 s each on 4 vCPUs (AMD EPYC), summing to 86 s.", "Its runs, timed or not, include those on the perfect crystal, and any on an element, but not those behind its hull of competing phases."]}}